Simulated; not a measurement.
{"formula": "NbRuB", "space_group": "P-62m", "property": "Mössbauer parameters", "of": {"nucleus": "99Ru"}, "method": {"name": "r²SCAN", "program": "dft", "known_error": "In our tests its isomer shifts missed 11 measured ones by 0.06 mm/s on average, of a range of 1.9."}, "notes": ["The parameters are for atoms at rest. Velocities are for the γ ray of 89.4 keV. The coupling is eQVzz, for the excited level's tabulated quadrupole moment Q of +231 mb (Stone, IAEA, INDC(NDS)-0833, 2021).", "The hyperfine field rests on the calculated magnetic order, leaves out its orbital and dipolar parts, which can be as large, and isn't given as a value. In our tests on two oxides, with parallel spins, it was 0.9 and 2.9 times the measured one.", "The isomer shift is against Ru metal, from the density at the nucleus by a straight line that is fitted to the measured shifts of 11 sites. Four of those are complex ions, which we calculated in salts of our own choice. We haven't compared this nucleus's calculated couplings with measured ones.", "The gradients are those of the magnetic state, whose order, uneven filling of the orbitals or slight distortion can give a site a gradient or an asymmetry that the structure's symmetry forbids."], "caution": "The crystal's structure or ground state is in some doubt; see the notes after the results.", "values": {"sites": {"Ru": {"isomer_shift_mm_per_s": -0.04, "quadrupole_coupling_mm_per_s": 0.52, "Vzz_1e21_V_per_m2": 6.68, "asymmetry": 0.55, "Vzz_axis": "along c", "contact_hyperfine_field_T": null}}}, "structure": {"cell": {"a": 6.273, "c": 3.231}, "sites": [["Nb", "3f", 0.4123, 0, 0], ["Ru", "3g", 0.755, 0, 0.5], ["B", "1a", 0, 0, 0], ["B", "2d", "1/3", "2/3", 0.5]], "relaxed_in": "r²SCAN", "starting_structure": "a guess, made by putting other elements into another crystal's structure, and relaxing or resizing it with learned potentials"}, "ground_state": {"method": "r²SCAN", "program": "dft", "energy_above_hull_meV_per_atom": 51, "magnetic_order": "ferromagnetic", "kind_of_order_is_decided_in_this_method": false}, "notes_on_the_results": {"notes": ["At Ru the calculation gives a contact hyperfine field of +1.3 T, counted as positive along the crystal's net spin moment.", "By Löwdin's projections, Ru's d orbitals hold 7.17 electrons, and dxy + dx²−y² − (dxz + dyz)/2 − dz² is −0.08, with z along the axis of Vzz. These counts move charge from anions to cations, so they compare only between sites with like neighbours, and to about 0.03 electron. A positive imbalance makes Vzz more positive, but uneven p orbitals, which aren't counted, often outweigh it.", "The remaining notes are on the crystal's structure and ground state.", "Another structure of this formula, one from the Materials Project in space group Pmma, lies 42 meV per atom below the crystal.", "The magnetic order is undecided, since the lowest states are too close to rank with confidence. DFT often gives a metal weak moments that the real one lacks, so this one's may not be real."]}, "run_times": {"this_property": ["r²SCAN single point with electric field gradients, 2 runs (9 atoms, spin-polarised): 47 s (2,000 k-points) and 75 s (4,225 k-points) on 16 vCPUs (Intel Xeon).", "r²SCAN single point (9 atoms, 960 k-points, spin-polarised): 3.2 min on 4 vCPUs (Intel Xeon).", "Together these used 45 vCPU-minutes."]}}